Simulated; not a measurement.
{"formula": "ReO2Cl3", "space_group": "Pnnm", "property": "orbital make-up of the electronic states", "method": {"name": "r²SCAN+rVV10, with Löwdin's projections of the states", "program": "our DFT code", "known_error": "In our tests on 61 crystals, our DFT code and VASP agreed within 0.05 eV on a centre and 1 point on a share nine times in ten, but another choice of orbitals often changes a share by 10 to 60% of itself, and typically moves a centre by 0.1 eV, or by 0.3 for an early metal's d and 0.7 for a metal's p."}, "notes": ["Our DFT code projects the states on free atoms' orbitals, made orthogonal by Löwdin's method, and our own script averages over energy, so counts and shares are approximate.", "A shell's centre is the mean energy of the middle 80% of its filled states, over all its element's atoms, and its marks are the means around their 10% and 90% points. Its count includes its share of the bonds, so a formally empty shell has one too.", "What a shell has below the lowest energy that is counted, as in the 2s bands of N, O and F, is left out, so its count can be short.", "Energies are from the valence-band top, and states are counted down to −12 eV. A shell may have gaps between its marks, so its centre is a mean and needn't be a level. Weight in a distant band can pull a mark far out, and the centre too.", "The shares of the highest filled and the lowest empty state are means over any states that are degenerate with them. Those within 0.3 eV can differ, since a flatter band nearby can outweigh that state.", "The rest of the states lies in shells that aren't named, such as most elements' outer s, or in no orbital, as between the atoms. Most metals' empty p shells aren't projected on, so their neighbours' counts and shares take in part of that weight.", "These states are calculated without spin–orbit coupling, which would split Re 5d.", "The remaining notes are on the crystal's structure and ground state.", "In a crystal of molecules, the gap in r²SCAN+rVV10 was typically 35 to 45% narrower than by G₀W₀ in our tests."], "structure": {"cell": {"a": 8.002, "b": 8.091, "c": 7.603}, "sites": [["Re", "4g", 0.0726, 0.2428, 0], ["O", "8h", 0.1071, 0.3645, 0.1756], ["Cl", "4e", 0, 0, 0.2131], ["Cl", "4g", 0.2094, 0.7234, 0], ["Cl", "4g", 0.3288, 0.1231, 0]], "relaxed_in": "r²SCAN+rVV10", "starting_structure": "a calculated one from the Materials Project"}, "values": {"filled_shells": {"Re 5d": {"electrons_per_atom": 4.1, "centre_eV": -4.82, "lower_mark_eV": -5.5, "upper_mark_eV": -3.8}, "O 2p": {"electrons_per_atom": 4.4, "centre_eV": -3.42, "lower_mark_eV": -5.4, "upper_mark_eV": -1.1}, "Cl 3p": {"electrons_per_atom": 5.3, "centre_eV": -1.61, "lower_mark_eV": -4.3, "upper_mark_eV": -0.2}}, "shares_within_0.3_eV_of_the_valence_band_top_percent": {"Cl 3p": 96, "O 2p": 4}, "shares_within_0.3_eV_of_the_conduction_band_bottom_percent": {"Re 5d": 51, "O 2p": 26, "Cl 3p": 21, "the rest": 2}, "shares_of_the_highest_filled_state_percent": {"Cl 3p": 97, "O 2p": 3}, "shares_of_the_lowest_empty_state_percent": {"Re 5d": 52, "O 2p": 26, "Cl 3p": 19, "the rest": 2}}, "ground_state": {"method": "r²SCAN+rVV10", "program": "our DFT code", "energy_above_hull_meV_per_atom": 2, "magnetic_order": "none"}, "run_times": {"this_property": ["Our DFT code, r²SCAN+rVV10 single point with density of states (24 atoms, 36 k-points, 392-point k-mesh for the density of states): 41 s on 16 vCPUs (AMD EPYC)."]}}